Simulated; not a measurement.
{"formula": "Rb3LiPu2Se6", "space_group": "C2/m", "property": "orbital make-up of the electronic states", "method": {"name": "r²SCAN+rVV10, with Löwdin's projections of the states", "program": "our DFT code", "known_error": "In our tests on 61 crystals, our DFT code and VASP agreed within 0.05 eV on a centre and 1 point on a share nine times in ten, but another choice of orbitals often changes a share by 10 to 60% of itself, and typically moves a centre by 0.1 eV, or by 0.3 for an early metal's d and 0.7 for a metal's p."}, "notes": ["Our DFT code projects the states on free atoms' orbitals, made orthogonal by Löwdin's method, and our own script averages over energy, so counts and shares are approximate.", "A shell's centre is the mean energy of the middle 80% of its filled states, over all its element's atoms, and its marks are the means around their 10% and 90% points. Its count includes its share of the bonds, so a formally empty shell has one too.", "Energies are from the valence-band top, and states are counted down to −12 eV, or −17 for Rb 4p, Pu 6d and Se 4p. A shell may have gaps between its marks, so its centre is a mean and needn't be a level. Weight in a distant band can pull a mark far out, and the centre too.", "In reality the 5f states of Pu are much changed by spin–orbit coupling and by correlation, which are left out, so their figures are only a rough guide.", "The shares of the highest filled and the lowest empty state are means over any states that are degenerate with them. Those within 0.3 eV can differ, since a flatter band nearby can outweigh that state.", "The rest of the states lies in shells that aren't named, such as most elements' outer s, or in no orbital, as between the atoms. Most metals' empty p shells aren't projected on, so their neighbours' counts and shares take in part of that weight.", "The d shell of Pu is wide enough to take in part of the neighbours' states, so its weight in the filled states can be too high.", "These states are calculated without spin–orbit coupling, which would split Rb 4p and Se 4p.", "The remaining notes are on the crystal's structure and ground state.", "A partly filled 5f shell has several states in r²SCAN, and a calculation can end in one that is up to 0.1 eV per atom above the lowest, with another gap and another ranking of the magnetic orders.", "r²SCAN puts the filled 5f levels of plutonium too high and the empty ones too low, so the real gap may be much wider than r²SCAN's.", "r²SCAN+rVV10 can choose the wrong magnetic order, or give one to a crystal that really has none."], "caution": "The crystal's structure or ground state is in some doubt; see the notes after the results.", "structure": {"cell": {"a": 7.391, "b": 12.81, "c": 8.057, "beta": 107.61}, "sites": [["Rb", "2a", 0, 0, 0], ["Rb", "4g", 0, 0.3409, 0], ["Li", "2d", 0, 0.5, 0.5], ["Pu", "4h", 0, 0.1674, 0.5], ["Se", "4i", 0.2207, 0, 0.6865], ["Se", "8j", 0.236, 0.3277, 0.6924]], "relaxed_in": "r²SCAN+rVV10", "starting_structure": "a calculated one from the Alexandria database"}, "values": {"filled_shells": {"Rb 4p": {"electrons_per_atom": 6.0, "centre_eV": -10.73, "lower_mark_eV": -11.2, "upper_mark_eV": -10.5}, "Pu 6d": {"electrons_per_atom": 2.4, "centre_eV": null, "lower_mark_eV": null, "upper_mark_eV": -1.3}, "Pu 5f": {"electrons_per_atom": 5.1, "centre_eV": -1.26, "lower_mark_eV": -2.1, "upper_mark_eV": -0.4}, "Se 4p": {"electrons_per_atom": 4.7, "centre_eV": -1.63, "lower_mark_eV": -2.8, "upper_mark_eV": -0.6}}, "shares_within_0.3_eV_of_the_valence_band_top_percent": {"Pu 5f": 49, "Se 4p": 47, "Pu 6d": 1, "the rest": 3}, "shares_within_0.3_eV_of_the_conduction_band_bottom_percent": {"Pu 5f": 81, "Se 4p": 15, "Pu 6d": 2, "the rest": 2}, "shares_of_the_highest_filled_state_percent": {"Pu 5f": 70, "Se 4p": 28, "Pu 6d": 1, "the rest": 1}, "shares_of_the_lowest_empty_state_percent": {"Pu 5f": 95, "Se 4p": 2, "Pu 6d": 2, "the rest": 1}, "other_spins_edge_below_the_valence_band_top_eV": 0.56, "other_spins_edge_above_the_conduction_band_bottom_eV": 1.64, "top_and_bottom_have_opposite_spins": false}, "ground_state": {"method": "r²SCAN+rVV10", "program": "our DFT code", "energy_above_hull_meV_per_atom": 45, "magnetic_order": "ferromagnetic", "kind_of_order_is_decided_in_this_method": false}, "notes_on_the_results": {"notes": ["Part of Pu 6d lies far down, among the s bands, which pull its lower mark down to −11.9 eV, and can pull its centre too, which comes out at −3.85 eV, so neither is given as a value.", "The highest energy at which Rb 4p holds most of the states is −10.24 eV, and the next band begins 6.90 eV above that.", "The remaining notes are on the crystal's structure and ground state.", "The ground state's moments on plutonium are the spins alone, without the orbital moments that spin–orbit coupling brings. The real moments on plutonium, and their order, may be quite different, or they may vanish.", "The magnetic order is undecided, since the states that were compared may fill their orbitals differently."]}, "run_times": {"this_property": ["Our DFT code, r²SCAN+rVV10 single point with density of states (12 atoms, 100 k-points, 648-point k-mesh for the density of states, spin-polarised): 3.2 min on 16 vCPUs (Intel Xeon)."]}}